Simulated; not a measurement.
{"formula": "SrSnSeS", "space_group": "Pmm2", "property": "Pockels effect", "method": {"name": "r²SCAN perturbation theory for χ⁽²⁾, the Raman tensors and the Born charges, and r²SCAN+rVV10 finite displacements for the vibrations at Γ, in a clamped cell at 0 K and at low optical frequency", "program": "The DFT code, with our own scripts for combining those by Veithen, Gonze and Ghosez's formula", "known_error": "The error of these figures isn't known, since our tests against measurement counted no such run."}, "notes": ["Where a cation has a lone pair, as Pb, Bi and Sn can, r²SCAN can greatly overstate the polar distortion, as it did in PbTiO₃ and Sn₂P₂S₆.", "The values leave out spin–orbit coupling.", "The remaining notes are on the crystal's structure and ground state.", "With spin–orbit coupling a gap in r²SCAN+rVV10 is usually too narrow, so it needn't be nearer the real one than the gap without."], "caution": "Some of these results are doubtful; see the notes after them.", "values": {"largest_r_pm_per_V": null, "largest_n3r_pm_per_V": null, "largest_n3r_over_the_permittivity_along_the_field_pm_per_V": null}, "structure": {"cell": {"a": 4.229, "b": 5.996, "c": 4.424}, "sites": [["Sr", "1a", 0, 0, 0], ["Sn", "1d", 0.5, 0.5, 0.464], ["Se", "1c", 0.5, 0, 0.4959], ["S", "1b", 0, 0.5, 0.0785]], "relaxed_in": "r²SCAN+rVV10", "starting_structure": "a calculated one from the Alexandria database"}, "ground_state": {"method": "r²SCAN+rVV10", "program": "dft", "energy_above_hull_meV_per_atom": 61, "magnetic_order": "none"}, "notes_on_the_results": {"notes": ["This run failed a check, so its figures are only in these notes, as calculated, and aren't given as values. In r²SCAN+rVV10 the least direct gap is only 0.44 eV, under our limit of 0.7 eV, below which a response of third order depends strongly on the gap, and may not be converged.", "No r is given. A vibration at Γ is imaginary, at 53i cm⁻¹, so in r²SCAN+rVV10 the crystal would distort, unless zero-point motion or heat holds it. The ions' response is given only at a minimum. That vibration's kinetic energy is 64% Se and 36% Sn. Moving the atoms along the vibration at 53i cm⁻¹ would lower the space group to Pm.", "The electrons' response keeps r²SCAN's own gap, which is about 0.9 eV on its k-mesh, though a mesh can miss the band edges. Their part of r doesn't rest on the vibrations, and in its own best directions reaches 43.2 pm/V. Their refractive index at low frequency is 3.219 for light polarised along a, 4.004 along b and 2.971 along c.", "The remaining notes are on the crystal's structure and ground state.", "In r²SCAN+rVV10, a gap as narrow as this crystal's is often half the real one, or less."]}, "run_times": {"this_property": ["r²SCAN DFPT Raman tensors and χ⁽²⁾ with their ground state (4 atoms, 120 k-points, 2,156-point k-mesh for the density and further k-points of its own for the field's response): 5.6 min on 16 vCPUs (Intel Xeon).", "r²SCAN+rVV10 finite-difference Γ-point phonons with their ground state (4 atoms, 350 k-points): 30 s on 16 vCPUs (AMD EPYC).", "r²SCAN DFPT permittivity and Born charges with their ground state (4 atoms, 350 k-points, further k-points of its own for the field's response): 54 s on 16 vCPUs (AMD EPYC).", "Together these used 1.9 vCPU-hours."]}}